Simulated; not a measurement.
{"formula": "CuMg14AlO16", "space_group": "Pmmm", "property": "dielectric response", "method": {"name": "r²SCAN perturbation theory, at 0 K", "program": "dft", "known_error": "In our tests against measurements, in r²SCAN, electronic permittivities under 5, in transition metals' compounds, were typically 10% off (4 crystals), and static ones from 20 to 40 were 16% off (20, mostly measured at room temperature)."}, "notes": ["But for a few atoms, the crystal's cell is nearly 16 copies of a smaller one. The smaller cell's bands and phonon branches are folded into this one's zone, so a gap may be direct, or a state or mode lie at Γ, only by that folding.", "In our tests on crystals that have gaps under 1.5 eV and no Pb or Bi, the electronic permittivity was up to 40% off.", "Our six compounds of Cu had electronic permittivities 15 to 38% too high.", "The indices and the reflectance, at normal incidence, hold well below the gap and above the vibrations, and the polarisability is by Clausius and Mossotti's relation. A single permittivity is a mean over directions, and the single index and the reflectance follow from the mean electronic permittivity. The principal indices are listed lowest first, and the birefringence is their spread.", "Tensors have x along a and y in the plane of a and b, and a Born tensor is that of the atom at its site's listed position, with a row for each direction of the field. An element's sites are numbered in the structure's order.", "The listed frequencies are harmonic, at Γ and transverse, with each degenerate set given once. Stability away from Γ wasn't calculated.", "The remaining notes are on the crystal's structure and ground state.", "r²SCAN binds monovalent Cu in oxides too weakly against divalent Cu and the metal, by about 0.1 eV for each Cu atom in our test against measurement. So it makes Cu₂O unstable against CuO and Cu, though the real one is stable.", "r²SCAN puts Cu's and Ag's filled d levels too high, so such a compound's gap is typically 0.8 to 1.5 eV too narrow, and can close."], "caution": "The crystal's structure or ground state is in some doubt; see the notes after the results.", "values": {"static_permittivity": 21.9, "electronic_permittivity": 3.2, "ionic_permittivity": 18.7, "refractive_index": 1.79, "principal_refractive_indices": [1.78, 1.782, 1.807], "birefringence": 0.027, "reflectance_below_the_gap": 0.08, "electronic_polarisability_Å3_per_formula_unit": 30.0, "static_permittivity_tensor": [[42.7, 0, 0], [0, 11.8, 0], [0, 0, 11.1]], "electronic_permittivity_tensor": [[3.26, 0, 0], [0, 3.17, 0], [0, 0, 3.18]], "born_charges_e": [{"site": "Cu", "mean": 1.12, "tensor": [[1.2, 0, 0], [0, 1.2, 0], [0, 0, 0.97]]}, {"site": "Mg1", "mean": 1.99, "tensor": [[1.95, 0, 0], [0, 2.07, 0], [0, 0, 1.97]]}, {"site": "Mg2", "mean": 2.03, "tensor": [[1.99, 0, 0], [0, 2.1, 0], [0, 0, 1.99]]}, {"site": "Mg3", "mean": 1.97, "tensor": [[2.0, 0, 0], [0, 2.02, 0], [0, 0, 1.9]]}, {"site": "Mg4", "mean": 2.0, "tensor": [[1.98, 0, 0], [0, 1.99, 0], [0, 0, 2.04]]}, {"site": "Mg5", "mean": 2.0, "tensor": [[2.01, 0, 0], [0, 1.91, 0], [0, 0, 2.09]]}, {"site": "Mg6", "mean": 2.0, "tensor": [[1.98, 0, 0], [0, 2.04, 0], [0, 0, 1.99]]}, {"site": "Mg7", "mean": 2.01, "tensor": [[1.98, 0, 0], [0, 2.01, 0.04], [0, 0.04, 2.04]]}, {"site": "Al", "mean": 3.01, "tensor": [[3.12, 0, 0], [0, 2.96, 0], [0, 0, 2.96]]}, {"site": "O1", "mean": -1.85, "tensor": [[-2.13, 0, 0], [0, -1.76, 0], [0, 0, -1.66]]}, {"site": "O2", "mean": -2.12, "tensor": [[-2.53, 0, 0], [0, -1.84, 0], [0, 0, -1.99]]}, {"site": "O3", "mean": -2.03, "tensor": [[-2.01, 0, 0], [0, -2.12, 0], [0, 0, -1.94]]}, {"site": "O4", "mean": -2.0, "tensor": [[-1.96, 0, 0], [0, -2.02, 0], [0, 0, -2.02]]}, {"site": "O5", "mean": -2.0, "tensor": [[-1.99, 0, 0], [0, -2.21, 0], [0, 0, -1.8]]}, {"site": "O6", "mean": -2.05, "tensor": [[-1.93, 0, 0], [0, -2.23, 0], [0, 0, -2.0]]}, {"site": "O7", "mean": -2.07, "tensor": [[-1.93, 0, 0], [0, -1.81, 0], [0, 0, -2.47]]}, {"site": "O8", "mean": -2.01, "tensor": [[-1.97, 0, 0], [0, -2.07, 0], [0, 0, -1.99]]}, {"site": "O9", "mean": -1.97, "tensor": [[-1.96, 0, 0], [0, -1.97, -0.03], [0, -0.02, -1.99]]}], "infrared_active_frequencies_cm-1": [70, 105, 109, 119, 213, 219, 220, 248, 254, 255, 271, 276, 288, 291, 293, 319, 323, 329, 342, 345, 359, 367, 374, 380, 382, 391, 394, 395, 411, 412, 414, 424, 430, 432, 435, 436, 437, 441, 455, 459, 460, 470, 471, 478, 501, 530, 530, 534, 559, 567, 578, 581, 610, 632, 686], "permittivity_that_each_adds": [11.2, 0.17, 0.0, 0.09, 0.25, 0.1, 0.05, 0.0, 0.01, 0.0, 0.07, 0.0, 0.02, 0.01, 0.48, 0.0, 0.15, 0.0, 1.31, 0.06, 0.03, 0.01, 0.14, 0.38, 0.03, 0.59, 0.33, 0.96, 0.0, 0.38, 0.74, 0.11, 0.0, 0.0, 0.36, 0.0, 0.27, 0.0, 0.01, 0.01, 0.0, 0.06, 0.01, 0.04, 0.0, 0.01, 0.05, 0.0, 0.01, 0.0, 0.01, 0.02, 0.0, 0.0, 0.09], "other_optical_frequencies_cm-1": [196, 216, 217, 225, 261, 262, 311, 316, 320, 324, 330, 333, 343, 347, 367, 372, 377, 382, 383, 396, 414, 417, 426, 431, 438, 439, 467, 473, 479, 482, 483, 513, 514, 519, 589, 607, 629, 660], "highest_polar_longitudinal_frequency_cm-1": 775}, "structure": {"cell": {"a": 4.176, "b": 8.404, "c": 8.468}, "sites": [["Cu", "1a", 0, 0, 0], ["Mg", "1e", 0, 0.5, 0], ["Mg", "1g", 0, 0.5, 0.5], ["Mg", "2o", 0.5, 0.2472, 0], ["Mg", "2p", 0.5, 0.2499, 0.5], ["Mg", "2s", 0.5, 0, 0.2447], ["Mg", "2t", 0.5, 0.5, 0.248], ["Mg", "4u", 0, 0.2477, 0.2453], ["Al", "1c", 0, 0, 0.5], ["O", "1b", 0.5, 0, 0], ["O", "1d", 0.5, 0, 0.5], ["O", "1f", 0.5, 0.5, 0], ["O", "1h", 0.5, 0.5, 0.5], ["O", "2m", 0, 0.262, 0], ["O", "2n", 0, 0.237, 0.5], ["O", "2q", 0, 0, 0.2844], ["O", "2r", 0, 0.5, 0.2558], ["O", "4v", 0.5, 0.2486, 0.2507]], "relaxed_in": "r²SCAN", "starting_structure": "a calculated one from the Materials Project"}, "ground_state": {"method": "r²SCAN", "program": "dft", "energy_above_hull_meV_per_atom": 55, "magnetic_order": "none"}, "notes_on_the_results": {"notes": ["Of the 18.7 that the ions add to the mean permittivity, 11.2 comes from the vibration at 70 cm⁻¹ (kinetic energy 70% Al and 28% O). The polar vibrations' mean frequency, weighted by what each adds and taken over inverse squares, is 89 cm⁻¹.", "The lowest optical vibration's kinetic energy is 70% Al and 28% O, and the highest one's 55% Al and 41% O.", "The structure's symmetry forbids piezoelectricity.", "The remaining notes are on the crystal's structure and ground state.", "Learned potentials relaxed some other structures of this formula and put them higher, and DFT didn't calculate them, so one may still be lower."]}, "run_times": {"this_property": ["r²SCAN DFPT Γ-point phonons, permittivity and Born charges with their ground state (32 atoms, 60 k-points, further k-points of its own for the field's response): 2.3 min on 16 vCPUs (AMD EPYC)."]}}